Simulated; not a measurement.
{"formula": "ZnInAlO4", "space_group": "Cmcm", "property": "point defect", "of": {"defect": "Sn on In's site"}, "method": {"name": "r²SCAN supercell at one k-point, searched from several starting structures in PBEsol, corrected for its size, and set against HSE06's band edges", "program": "VASP 6.6.1, with our DFT code for the band edges and the permittivity, and pydefect 0.10.1 for the correction", "known_error": "Twenty donors' levels were 0.15 eV from measured ones on average, but the seven deeper than 0.1 eV were 0.4 off and the worst 1.4; formation energies were 0.5 eV off for Schottky and Frenkel pairs, nearly all in halides, and a like calculation of neutral oxygen vacancies was 0.8 eV off."}, "notes": ["Charges from +1 to −1 were calculated, in a supercell of 84 atoms whose images lie 9.7 Å apart. There, at one mean-value k-point, away from Γ, VASP relaxed eleven defect structures with PBEsol, and then, with r²SCAN, the best at each charge that the defect held. A relaxation stops, often at its first step in the second functional, once it is predicted to gain under 4 meV more in the first or 8 meV in the second, and that gain is counted. One that runs out of steps may have up to 50 meV left. The size correction (after Kumagai and Oba) uses a static permittivity of 8.0 to 18.5 by axis.", "The remaining notes are on the crystal's structure and ground state.", "The gap of an oxide of Zn, Cd, In or tetravalent Sn in r²SCAN is often half the real one."], "caution": "Some of these results are doubtful; see the notes after them.", "structure": {"cell": {"a": 5.771, "b": 8.797, "c": 6.348}, "sites": [["Zn", "4c", 0, 0.3353, 0.25], ["In", "4a", 0, 0, 0], ["Al", "4c", 0, 0.6494, 0.25], ["O", "8f", 0, 0.2409, 0.5213], ["O", "8g", 0.2355, 0.5143, 0.25]], "relaxed_in": "r²SCAN", "starting_structure": "a calculated one from the Alexandria database"}, "values": {"host_band_gap_eV": 3.33, "stable_charges": [1, 0], "transition_levels": [{"charges": "+1/0", "above_valence_band_eV": 3.3, "below_conduction_band_eV": 0.03, "kind": "shallow donor"}], "formation_energy_with_fermi_level_at_valence_band_top_eV": {"+1": -2.53, "0": 0.77}, "formation_energy_with_fermi_level_in_mid_gap_eV": -0.87, "growth_for_these_energies": {"favours_the_defect": "most", "chemical_potentials_from_elements_at_0_K_eV": {"Sn": 0.0, "In": -0.42}, "in_equilibrium_with": ["the phases into which the crystal would decompose, in its place", "elemental Sn", "solid In₂O₃ from the Materials Project", "solid SnO₂ from the Materials Project"]}}, "ground_state": {"method": "r²SCAN", "program": "our DFT code", "energy_above_hull_meV_per_atom": 92, "magnetic_order": "none"}, "notes_on_the_results": {"notes": ["Aligned by the mean electrostatic potential, HSE06's valence-band top lies 0.87 eV below r²SCAN's, and its conduction-band bottom 0.22 eV above r²SCAN's, whose gap is 2.24 eV with the supercell's settings. Unless it is said below, a deep level stays put while those edges move, so its depth changes by that edge's shift.", "The level (+1/0) is shallow: no deeper state of its electron was found by a search that began in PBEsol, and a hydrogen-like model with a calculated band mass of 0.29 free-electron masses binds it by roughly 0.034 eV.", "At a charge of +1, it has 6 O at 2.06 to 2.12 Å, where In had 6 O at 2.12 to 2.21 Å.", "These energies put the crystal 92 meV per atom above its competing phases of other formulas, so it is taken as level with them, which narrows the chemical potentials' range or fixes them.", "At a charge of −1 the extra electrons spread widely from each of the search's usual starting structures that settled in PBEsol, whose conduction band lies too low. So four distorted starting structures were relaxed again at a k-point where that band lies 0.95 eV higher. The lowest structure that kept those electrons localised was relaxed in r²SCAN at the usual k-point, and kept them there too.", "With the Fermi level at the valence-band top, the formation energy is 5.16 eV at a charge of −1. By these runs that charge is never stable, and in a larger cell the defect may not keep it.", "O₂ is taken as no richer than at 1000 K and 1 bar, and all else is at 0 K. With the Fermi level less than 2.53 eV above the valence-band top its energy is below zero, so it would form until it had pushed the Fermi level back. No growth is in equilibrium with so unstable a crystal. Its own atoms' chemical potentials are on average 0.09 eV higher than those that are used, and one element's may be many times that, which would shift the formation energies, but not the levels.", "Only the nearest neighbours are listed, so longer bonds may be left out. HSE06 often makes so wide a gap too narrow, by a few tenths of an eV or, in the widest, by over 2 eV, so levels may lie further from one edge or both than is given, and one just inside the true gap may be missed. The edges' error also passes into the formation energies of charged states, and of those with a shallow or localised carrier."]}, "run_times": {"this_property": ["Our DFT code, r²SCAN single point (14 atoms, 60 k-points): 17 s on 4 vCPUs (Intel Xeon).", "Our DFT code, HSE06 single point (14 atoms, 64 k-points): 25 s on 16 vCPUs (AMD EPYC).", "Our DFT code, r²SCAN single point with band energies (14 atoms, 180 k-points, bands at 4 k-points): 10 s on 4 vCPUs (Intel Xeon 6975P-C).", "Our DFT code, r²SCAN DFPT Γ-point phonons, permittivity and Born charges with their ground state (14 atoms, 90 k-points, further k-points of its own for the field's response): 3.3 min on 4 vCPUs (Intel Xeon Platinum 8375C).", "pydefect, finite-size charge corrections, 14 runs: 2 to 4 s each on 4 vCPUs (AMD EPYC), summing to 32 s.", "Its runs, timed or not, include those on the perfect crystal, and any on an element, but not those behind its hull of competing phases."]}}